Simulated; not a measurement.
{"formula": "K6FeCl8", "space_group": "Immm", "property": "magnetic ground state among collinear orders", "method": {"name": "r²SCAN+U+rVV10 (U = 2.5 eV on Fe)", "program": "dft", "known_error": "On oxides and halides with a U in our tests, it told rightly whether a magnet has a net moment or is an antiferromagnet in 158 of 184, missed measured ordered moments by 0.3 μB on average, and gave an order to 10 of 11 that really have none. Its competing phases and elements may have used any of our builds. Put on one zero, their energies agreed within 0.13 meV per atom in nine of ten, but about one magnetic run in fifty ended in another state."}, "notes": ["The moments are spins alone, and a site's is that within a sphere whose radius is about 0.4 of its atom's shortest bond.", "In our tests on five chlorides and bromides, the gap in r²SCAN with a U was up to 1.5 eV too narrow.", "With a U, an order of the d orbitals can distort a crystal far more than it really does."], "caution": "Some of these results are doubtful; see the notes after them.", "structure": {"cell": {"a": 8.656, "b": 8.694, "c": 12.279}, "sites": [["K", "2a", 0, 0, 0], ["K", "2c", 0.5, 0.5, 0], ["K", "8k", 0.25, 0.25, 0.25], ["Fe", "2b", 0, 0.5, 0.5], ["Cl", "4i", 0, 0, 0.25], ["Cl", "4j", 0.5, 0, 0.2093], ["Cl", "8n", 0.2942, 0.2068, 0]], "relaxed_in": "r²SCAN+U+rVV10 (U = 2.5 eV on Fe)", "starting_structure": "a calculated one, made by putting other elements into a structure from the Materials Project or the Crystallography Open Database and relaxing it with the learned potential PET-OMat"}, "values": {"magnetic_order": "ferromagnetic", "kind_of_order_is_decided_in_this_method": false, "net_moment_μB_per_formula_unit": 4.0, "magnetisation_T": 0.1, "site_moments_μB": {"Fe": 3.66}, "list_of_orders": [{"order": "spins opposed in all of the Fe–Fe pairs at 8.66 Å and half at 8.68 Å", "energy_meV_per_magnetic_atom": -0.1}, {"order": "spins opposed in none of the Fe–Fe pairs at 8.66 Å and all at 8.68 Å", "energy_meV_per_magnetic_atom": -0.1}, {"order": "spins opposed in none of the Fe–Fe pairs at 8.66 Å and half at 8.68 Å", "energy_meV_per_magnetic_atom": -0.1}, {"order": "parallel spins", "energy_meV_per_magnetic_atom": 0}]}, "ground_state": {"method": "r²SCAN+U+rVV10", "program": "dft", "energy_above_hull_meV_per_atom": 27}, "notes_on_the_results": {"notes": ["By their coarse meshes of k-points, the list's energies can be several meV off.", "The crystal's structure is within 0.1 Å of space group Fm-3m.", "The crystal's relaxation began in space group Fm-3m with 15 atoms in the primitive cell, and didn't keep that symmetry.", "The magnetic order is undecided, since the lowest states are too close to rank with confidence. One of them has opposed spins and no net moment, and the values are for another. The spins lie 8.7 Å or more apart and hardly couple, so they would be paramagnetic at all but the lowest temperatures.", "No state is clearly lower than this one, of those found from five collinear starts. The list's distances and energies, per Fe, are from rougher runs with fewer k-points, on the structure relaxed from parallel spins. With the full k-points, and relaxed only where that promised a gain, the best other state lies 0.1 meV per Fe lower. That is so slight that parallel spins are shown by convention. The list leaves out the state without moments, which lies at +2342.", "The electrons with a U may settle in several states, and this is the lowest that a search found in this cell. The orbitals with a U have less symmetry than the starting structure, and the atoms were free to follow. A run that starts from free atoms' orbitals, with high parallel spins, ends instead in a metal. That lies 80 meV per atom above the lowest state that a search of the orbitals finds, with both on a starting guess that a learned potential had relaxed and DFT hadn't."]}}